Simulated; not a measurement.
{"formula": "Ni2ZnIn2", "space_group": "P-3m1", "property": "electric field gradients and quadrupole couplings", "method": {"name": "r²SCAN", "program": "our DFT code", "known_error": "In our tests on 74 crystals, 83 quadrupole couplings of various elements lay typically 10% from the measured ones, and within 25% four times in five, though small ones can be far off."}, "notes": ["The gradients are for atoms at rest. Vzz is the tensor's principal value of largest size. A coupling is the size of eQVzz/h, for the isotope's tabulated quadrupole moment Q (Stone, IAEA, INDC(NDS)-0833, 2021).", "Spin–orbit coupling is left out, which can move the gradients at and beside In. In our tests it moved some heavy elements' by next to nothing, and Bi's in Bi₂Se₃ by over half.", "The gradient at Ni is less sure than the known error says. In our repeats of gradients over 0.3 × 10²¹ V/m² that passed our other checks, our DFT code's and VASP's sizes differed by over a quarter at 17 of 48 sites of Ni and 12 of 44 of Ir, against 4% of all others."], "caution": "Some of these results are doubtful; see the notes after them.", "values": {"sites": {"Ni": {"Vzz_1e21_V_per_m2": 0.14, "asymmetry": 0.0, "isotope": "61Ni", "quadrupole_coupling_size_MHz": 0.536, "highest_NQR_line_MHz": 0.268}, "Zn": {"Vzz_1e21_V_per_m2": 7.4, "asymmetry": 0.0, "isotope": "67Zn", "quadrupole_coupling_size_MHz": 21.8, "highest_NQR_line_MHz": 6.55}, "In": {"Vzz_1e21_V_per_m2": -10.8, "asymmetry": 0.0, "Vzz_axis": "along c (towards a neighbouring Ni)", "isotope": "115In", "quadrupole_coupling_size_MHz": 202, "highest_NQR_line_MHz": 33.7}}}, "structure": {"cell": {"a": 4.177, "c": 5.326}, "sites": [["Ni", "2d", "1/3", "2/3", 0.1347], ["Zn", "1a", 0, 0, 0], ["In", "2d", "1/3", "2/3", 0.6539]], "relaxed_in": "r²SCAN", "starting_structure": "a guess, made by putting other elements into a known structure and scaling its cell"}, "ground_state": {"method": "r²SCAN", "program": "our DFT code", "energy_above_hull_meV_per_atom": 20, "magnetic_order": "none"}, "notes_on_the_results": {"notes": ["By Löwdin's projections, In's p orbital along the axis of Vzz holds 0.95 electrons, and the two across it 0.77 each on average. These counts move charge from anions to cations, so they compare only between sites with like neighbours, and to about 0.03 electron. In our tests an imbalance of under 0.2 electron followed the gradient poorly.", "At Ni and Zn, a coarser mesh of k-points may change the gradient by up to a quarter, or by 0.04 × 10²¹ V/m² where it is small."]}, "run_times": {"this_property": ["Our DFT code, r²SCAN single point with electric field gradients (5 atoms, 6,174 k-points): 7 s on 16 vCPUs (AMD EPYC).", "Our DFT code, r²SCAN single point with electric field gradients (5 atoms, 2,250 k-points): 23 s on 4 vCPUs (Intel Xeon).", "Our DFT code, r²SCAN single point (5 atoms, 1,152 k-points): 25 s on 4 vCPUs (Intel Xeon).", "Together these used 5.1 vCPU-minutes."]}}